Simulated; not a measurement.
{"formula": "SrRhSb", "space_group": "P2_1/c", "property": "Mössbauer parameters", "of": {"nucleus": "121Sb"}, "method": {"name": "r²SCAN+rVV10", "program": "dft", "known_error": "In our tests its isomer shifts missed 16 measured ones by 0.5 mm/s on average, and its quadrupole couplings missed 83 measured ones of various elements, three of them Sb's, by 10% in the median."}, "notes": ["The parameters are for atoms at rest. Velocities are for the γ ray of 37.13 keV. The coupling is eQVzz, for the ground level's tabulated quadrupole moment Q of −543 mb (Stone, IAEA, INDC(NDS)-0833, 2021).", "The isomer shift is against InSb, from the density at the nucleus by a straight line that is fitted to the measured shifts of 16 sites. In our tests that line put InSb itself at +0.47 mm/s, and not at zero. How well it ranks similar crystals hasn't been tested.", "Spin–orbit coupling is left out, which can move the gradients at and beside Sb. In our tests it moved some heavy elements' by next to nothing, and Bi's in Bi₂Se₃ by over half.", "Where the asymmetry is near 1, the signs and Vzz's axis say little."], "structure": {"cell": {"a": 6.576, "b": 6.659, "c": 8.26, "beta": 121.79}, "sites": [["Sr", "4e", 0.2089, 0.1382, 0.4084], ["Rh", "4e", 0.3748, 0.5975, 0.3194], ["Sb", "4e", 0.2593, 0.6336, 0.569]], "relaxed_in": "r²SCAN+rVV10", "starting_structure": "a calculated one from the Alexandria database"}, "values": {"sites": {"Sb": {"isomer_shift_mm_per_s": 1.34, "quadrupole_coupling_mm_per_s": 7.58, "Vzz_1e21_V_per_m2": 17.3, "asymmetry": 1.0}}}, "ground_state": {"method": "r²SCAN+rVV10", "program": "dft", "energy_above_hull_meV_per_atom": 4, "magnetic_order": "none"}, "notes_on_the_results": {"notes": ["At Sb the asymmetry is so near 1 that the quadrupole coupling and Vzz have no sign.", "By Löwdin's projections, Sb's valence shell holds 1.47 s and 3.50 p electrons, of which the p orbital along the axis of Vzz holds 1.22 electrons, and the two across it 1.14 each on average. These counts move charge from anions to cations, so they compare only between sites with like neighbours, and to about 0.03 electron. In our tests an imbalance of under 0.2 electron followed the gradient poorly. In a few test crystals an s electron was worth about −19 mm/s of shift, and a p electron +1."]}, "run_times": {"this_property": ["r²SCAN+rVV10 single point with electric field gradients, 2 runs (12 atoms): 19 s (300 k-points) and 27 s (630 k-points) on 16 vCPUs (AMD EPYC).", "r²SCAN+rVV10 single point (12 atoms, 300 k-points): 24 s on 16 vCPUs (AMD EPYC).", "Together these used 19 vCPU-minutes."]}}